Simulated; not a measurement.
{"formula": "Hf3ZrPt12", "space_group": "P4/mmm", "property": "orbital make-up of the electronic states", "method": {"name": "r²SCAN, with Löwdin's projections of the states", "program": "our DFT code", "known_error": "In our tests on 61 crystals, our DFT code and VASP agreed within 0.05 eV on a centre and 1 point on a share nine times in ten, but another choice of orbitals often changes a share by 10 to 60% of itself, and typically moves a centre by 0.1 eV, or by 0.3 for an early metal's d and 0.7 for a metal's p."}, "notes": ["Our DFT code projects the states on free atoms' orbitals, made orthogonal by Löwdin's method, and our own script averages over energy, so counts and shares are approximate.", "A shell's centre is the mean energy of the middle 80% of its filled states, over all its element's atoms, and its marks are the means around their 10% and 90% points. Its count includes its share of the bonds, so a formally empty shell has one too.", "Energies are from the Fermi level, and states are counted down to −12 eV, or −17 for Hf 5d and Zr 4d. A shell may have gaps between its marks, so its centre is a mean and needn't be a level. Weight in a distant band can pull a mark far out, and the centre too.", "Densities of states are of both spins, and are converged to about 5%, except beside narrow peaks and in dips. Those at the Fermi level are averaged over about 0.1 eV, so beside a steep edge they take in its tail.", "These states are calculated without spin–orbit coupling, which would split Hf 5d and Pt 5d."], "caution": "Some of these results are doubtful; see the notes after them.", "values": {"filled_shells": {"Hf 5d": {"electrons_per_atom": 2.9, "centre_eV": -4.77, "lower_mark_eV": -7.3, "upper_mark_eV": -2.1}, "Zr 4d": {"electrons_per_atom": 2.9, "centre_eV": -4.65, "lower_mark_eV": -7.2, "upper_mark_eV": -2.0}, "Pt 5d": {"electrons_per_atom": 8.9, "centre_eV": -4.47, "lower_mark_eV": -6.8, "upper_mark_eV": -2.1}}, "states_at_the_fermi_level_per_eV_per_atom": 0.051, "mean_states_per_eV_per_atom_in_ranges_from_the_fermi_level": {"−1.5 to 0 eV": 0.28, "−0.3 to 0 eV": 0.039, "0 to 0.3 eV": 0.13, "0 to 1.5 eV": 1.04}, "shares_at_the_fermi_level_percent": {"Pt 5d": 27, "Hf 5d": 11, "Zr 4d": 4, "the rest": 58}, "states_at_the_fermi_level_per_eV_per_atom_of_its_element": {"Hf 5d": 0.029, "Zr 4d": 0.035, "Pt 5d": 0.018}}, "structure": {"cell": {"a": 4.009, "c": 16.053}, "sites": [["Hf", "1a", 0, 0, 0], ["Hf", "2g", 0, 0, 0.2497], ["Zr", "1b", 0, 0, 0.5], ["Pt", "1c", 0.5, 0.5, 0], ["Pt", "1d", 0.5, 0.5, 0.5], ["Pt", "2h", 0.5, 0.5, 0.2494], ["Pt", "4i", 0, 0.5, 0.1247], ["Pt", "4i", 0, 0.5, 0.3742]], "relaxed_in": "r²SCAN", "starting_structure": "a calculated one from the Alexandria database"}, "ground_state": {"method": "r²SCAN", "program": "our DFT code", "energy_above_hull_meV_per_atom": 7, "magnetic_order": "none"}, "notes_on_the_results": {"notes": ["Within 1.5 eV of the Fermi level the density of states, per eV and atom and averaged over about 0.1 eV, is highest (1.59) at +1.30 eV. Within 1.5 eV of the Fermi level it is lowest (0.027) at −0.45 eV.", "The rest of the states lies in shells that aren't named, such as most elements' outer s, or in no orbital, as between the atoms. At the Fermi level it is so large that the named shells are a poor description. Most metals' empty p shells aren't projected on, so their neighbours' counts and shares take in part of that weight."]}, "run_times": {"this_property": ["Our DFT code, r²SCAN single point with density of states (16 atoms, 243 k-points, 1,024-point k-mesh for the density of states): 63 s on 16 vCPUs (Intel Xeon)."]}}